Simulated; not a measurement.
{"formula": "CrPHS", "space_group": "R3m", "property": "band gap", "method": {"name": "HSE06, without phonons or spin–orbit coupling, but for the values that name the coupling", "program": "dft", "known_error": "In our tests on eight compounds of Cr, Fe, Co or Ni without moments, HSE06's gap was always wider than the measured one, by 0.5 to 2.3 eV, about as much as it lay above plain r²SCAN's."}, "notes": ["HSE06's band edges were sought on its k-mesh, at points where the ground state's bands lie at or near their edges, and where its own levels pointed to a narrower gap. So a place that symmetry doesn't fix is usually taken from those bands, and is only rough.", "Coordinates of k are in the reciprocal axes of the conventional cell."], "values": {"band_gap_eV": 1.2, "gap_type": "direct", "valence_top_at": "near k = (0.33, 0.33, 0.5)", "conduction_bottom_at": "near k = (0.33, 0.33, 0.5)", "least_direct_gap_eV": 1.2, "band_gap_with_spin_orbit_eV": 1.19}, "structure": {"cell": {"a": 3.109, "c": 19.382}, "sites": [["Cr", "3a", 0, 0, 0], ["P", "3a", 0, 0, 0.4042], ["H", "3a", 0, 0, 0.4774], ["S", "3a", 0, 0, 0.26]], "relaxed_in": "r²SCAN+rVV10", "starting_structure": "a calculated one from the Alexandria database"}, "ground_state": {"method": "r²SCAN+rVV10", "program": "dft", "energy_above_hull_meV_per_atom": 207, "band_gap_eV": 0.79, "magnetic_order": "none"}, "notes_on_the_results": {"notes": ["The conduction bands are as low at a point near k = (0.33, 0.33, 0.04), to within 0.01 eV.", "The gap with spin–orbit coupling is HSE06's, less the 0.01 eV that the coupling takes from the gap in r²SCAN on this structure.", "The remaining notes are on the crystal's structure and ground state.", "The crystal's relaxation began in space group Cm with 4 atoms in the primitive cell, and ended within 0.03 Å of the higher symmetry of space group R3m."]}, "run_times": {"this_property": ["HSE06 single point with band energies (4 atoms, 300 k-points, bands at 7 k-points): 19 s on 16 vCPUs (Intel Xeon).", "HSE06 single point (4 atoms, 300 k-points): 20 s on 16 vCPUs (Intel Xeon).", "r²SCAN single point, 2 runs (4 atoms): 9 s (180 k-points) and 18 s (720 k-points) on 4 vCPUs (Intel Xeon).", "r²SCAN single point with band energies, 3 runs (4 atoms, 400 k-points): from 13 s (bands at 75 k-points) to 22 s (bands at 576 k-points) on 4 vCPUs (Intel Xeon), summing to 51 s.", "r²SCAN+SOC single point with band energies (4 atoms, 288 k-points, with a search for the band edges over many further k-points): 13 s on 16 vCPUs (Intel Xeon).", "Together these used 19 vCPU-minutes.", "Of these, the runs added for a study of the band edges with spin–orbit coupling (methods run: r²SCAN, r²SCAN+SOC) used 8.7 vCPU-minutes.", "A calculation may also rest on runs that weren't added for it."]}}